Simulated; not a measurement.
{"formula": "BaIrSn3", "space_group": "I4mm", "property": "orbital make-up of the electronic states", "method": {"name": "r²SCAN, with Löwdin's projections of the states", "program": "our DFT code", "known_error": "In our tests on 61 crystals, our DFT code and VASP agreed within 0.05 eV on a centre and 1 point on a share nine times in ten, but another choice of orbitals often changes a share by 10 to 60% of itself, and typically moves a centre by 0.1 eV, or by 0.3 for an early metal's d and 0.7 for a metal's p."}, "notes": ["Our DFT code projects the states on free atoms' orbitals, made orthogonal by Löwdin's method, and our own script averages over energy, so counts and shares are approximate.", "A shell's centre is the mean energy of the middle 80% of its filled states, over all its element's atoms, and its marks are the means around their 10% and 90% points. Its count includes its share of the bonds, so a formally empty shell has one too.", "Energies are from the Fermi level, and states are counted down to −12 eV, or −17 for Ba 5p, Sn 5s and Sn 5p. A shell may have gaps between its marks, so its centre is a mean and needn't be a level. Weight in a distant band can pull a mark far out, and the centre too.", "Densities of states are of both spins, and are converged to about 5%, except beside narrow peaks and in dips. Those at the Fermi level are averaged over about 0.1 eV, so beside a steep edge they take in its tail.", "The rest of the states lies in shells that aren't named, such as most elements' outer s, or in no orbital, as between the atoms. Most metals' empty p shells aren't projected on, so their neighbours' counts and shares take in part of that weight.", "The empty d shell of Ba is projected on for the shares, and not for the counts.", "The d shell of Ba is wide enough to take in part of the neighbours' states, so its weight at the Fermi level can be too high.", "These states are calculated without spin–orbit coupling, which would split Ba 5p, Ir 5d and Sn 5p."], "structure": {"cell": {"a": 4.892, "c": 11.143}, "sites": [["Ba", "2a", 0, 0, 0], ["Ir", "2a", 0, 0, 0.3438], ["Sn", "2a", 0, 0, 0.5754], ["Sn", "4b", 0, 0.5, 0.2494]], "relaxed_in": "r²SCAN", "starting_structure": "a calculated one, made by putting other elements into a structure from the Materials Project or the Crystallography Open Database and relaxing it with the learned potential PET-OMat"}, "values": {"filled_shells": {"Ba 5p": {"electrons_per_atom": 6.0, "centre_eV": -13.53, "lower_mark_eV": -13.6, "upper_mark_eV": -12.8}, "Ir 5d": {"electrons_per_atom": 8.3, "centre_eV": -2.47, "lower_mark_eV": -4.2, "upper_mark_eV": -1.0}, "Sn 5s": {"electrons_per_atom": 1.5, "centre_eV": -7.2, "lower_mark_eV": -9.5, "upper_mark_eV": -2.7}, "Sn 5p": {"electrons_per_atom": 2.8, "centre_eV": -2.81, "lower_mark_eV": -7.3, "upper_mark_eV": -0.6}}, "states_at_the_fermi_level_per_eV_per_atom": 0.35, "mean_states_per_eV_per_atom_in_ranges_from_the_fermi_level": {"−1.5 to 0 eV": 0.63, "−0.3 to 0 eV": 0.46, "0 to 0.3 eV": 0.33, "0 to 1.5 eV": 0.3}, "shares_at_the_fermi_level_percent": {"Sn 5p": 47, "Ir 5d": 24, "Ba 5d": 14, "Sn 5s": 9, "the rest": 6}, "states_at_the_fermi_level_per_eV_per_atom_of_its_element": {"Ba 5d": 0.24, "Ir 5d": 0.41, "Sn 5s": 0.053, "Sn 5p": 0.27}}, "ground_state": {"method": "r²SCAN", "program": "our DFT code", "energy_above_hull_meV_per_atom": 0, "magnetic_order": "none"}, "notes_on_the_results": {"notes": ["Within 1.5 eV of the Fermi level the density of states, per eV and atom and averaged over about 0.1 eV, is highest (0.91) at the lower end of that range. Within 1.5 eV of the Fermi level it is lowest (0.19) at the upper end of that range."]}, "run_times": {"this_property": ["Our DFT code, r²SCAN single point with density of states, 2 runs (5 atoms, 8×8×8 k-mesh, 15×15×15 k-mesh for the density of states): 73 s to 2.2 min each on 4 vCPUs.", "Of these, the runs added for the analysis of the shells (methods run: r²SCAN) used 8.9 vCPU-minutes.", "Of these, the runs added for the analysis of the Fermi level (methods run: r²SCAN) used 4.9 vCPU-minutes.", "A calculation may also rest on runs that weren't added for it."]}}